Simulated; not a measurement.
{"formula": "Sr2Pd3O8", "space_group": "C2/m", "property": "electronic permittivity and Born charges", "method": {"name": "HSE06 perturbation theory, with the ions held, on the structure from r²SCAN", "program": "dft", "known_error": "In our tests of HSE06 on 19 crystals without moments, the electronic permittivity was typically 2% from the measured one, and at worst 35% too low."}, "notes": ["The indices and the reflectance, at normal incidence, hold well below the gap and above the vibrations, and the polarisability is by Clausius and Mossotti's relation. A single permittivity is a mean over directions, and the single index and the reflectance follow from the mean electronic permittivity. The principal indices are listed lowest first, and the birefringence is their spread.", "Tensors have x along a and y in the plane of a and b, and a Born tensor is that of the atom at its site's listed position, with a row for each direction of the field. An element's sites are numbered in the structure's order.", "The structure's stability wasn't tested in HSE06.", "The remaining notes are on the crystal's structure and ground state.", "In our tests on compounds of Rh, Ir, Pd, Pt or Au with oxygen or a halogen, the gap in r²SCAN was typically 30 to 50% narrower than HSE06's, which may itself be too wide."], "caution": "Some of these results are doubtful; see the notes after them.", "values": {"electronic_permittivity": 5.48, "refractive_index": 2.34, "principal_refractive_indices": [1.926, 2.501, 2.546], "birefringence": 0.62, "reflectance_below_the_gap": 0.161, "electronic_polarisability_Å3_per_formula_unit": 25.6, "electronic_permittivity_tensor": [[3.97, 0, -0.77], [0, 6.48, 0], [-0.77, 0, 6.0]], "born_charges_e": [{"site": "Sr", "mean": 2.73, "tensor": [[3.48, 0, 0.43], [0, 2.3, 0], [0.59, 0, 2.42]]}, {"site": "Pd1", "mean": 3.22, "tensor": [[2.41, 0, -1.88], [0, 2.71, 0], [-2.67, 0, 4.55]]}, {"site": "Pd2", "mean": 3.43, "tensor": [[1.04, 0, -0.58], [0, 5.36, 0], [-0.16, 0, 3.88]]}, {"site": "O1", "mean": -2.18, "tensor": [[-1.08, 0, 0.38], [0, -3.04, 0], [0.11, 0, -2.4]]}, {"site": "O2", "mean": -1.72, "tensor": [[-1.47, 0, 0.45], [0, -2.9, 0], [0.54, 0, -0.78]]}, {"site": "O3", "mean": -1.94, "tensor": [[-1.59, -0.67, 0.13], [-0.81, -1.53, 0.1], [0.13, 0.53, -2.7]]}]}, "structure": {"cell": {"a": 11.636, "b": 6.207, "c": 5.277, "beta": 109.78}, "sites": [["Sr", "4i", 0.2788, 0, 0.8339], ["Pd", "2a", 0, 0, 0], ["Pd", "4h", 0, 0.2527, 0.5], ["O", "4i", 0.0931, 0, 0.4021], ["O", "4i", 0.4009, 0, 0.5453], ["O", "8j", 0.1002, 0.2219, 0.8909]], "relaxed_in": "r²SCAN", "starting_structure": "a calculated one from the Alexandria database"}, "ground_state": {"method": "r²SCAN", "program": "dft", "energy_above_hull_meV_per_atom": 0, "magnetic_order": "none"}, "notes_on_the_results": {"notes": ["Where the gap without exact exchange is narrow or closed, as it is here, HSE06's electronic permittivity can be far off."]}, "run_times": {"this_property": ["HSE06 single point (13 atoms, 48 k-points): 26 s on 16 vCPUs (Intel Xeon).", "HSE06 DFPT permittivity and Born charges with their ground state (13 atoms, 48 k-points, further k-points of its own for the field's response): 3.1 min on 16 vCPUs (Intel Xeon).", "Together these used 57 vCPU-minutes."]}}